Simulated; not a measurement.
{"material": "amorphous SiO₂/largely crystalline HfO₂ with an oxide layer of 75% V and 25% Dy", "family": "dipole layers between amorphous silica and largely crystalline hafnia", "design": {"dopant": "V", "codopant": "Dy", "share": 25}, "added_cations_1e14_per_cm2": {"Dy": 1.81, "V": 5.44}, "method": "Learned potentials made this structure. NEP89 quenched the two films, and PET-MAD relaxed them, and then, with every mass set to 25 u, melted the middle of the stack at 5000 K, held it at 3200 K for 4.5 ps, cooled it to 1400 K in 9 ps and then to 100 K, and relaxed it. r²SCAN in our DFT code at 500 eV (PAW, Γ point, dipole correction) then relaxed it for up to 12 steps, towards 0.12 eV/Å. Atoms tagged 0 stayed where the potentials put them, and those tagged 2 moved as one body. The undoped stacks' and crystalline oxides' values were calculated beforehand in our DFT code, with the same PAW files. A threshold shift is the vacuum step of a blank, which is the same stack with a layer of HfO₂, less this stack's. The learned potential is poor for open 4f shells, so it melted Y in place of Dy, and only the DFT relaxation tells the two apart. There Dy is trivalent, with its 4f electrons held in the core, so their levels are left out of the gap.", "check_against_measurements": "This method missed its check: for six elements, differences between mean shifts were 0.32 V off, where 0.25 was allowed and predicting no change gives 0.44. That supports a large change's direction, and not its size. The other quantities are unchecked. Measured with Dy alone, in other stacks: about −0.25 V from a 1 nm cap, of which an unknown share reached the interface (Van Elshocht et al., Journal of Vacuum Science and Technology B 27, 209, 2009). No measured shift was compared for V.", "limits": "There is no silicon channel, gate metal or fixed charge, and the layer was put at the interface by hand. The potentials have no explicit long-range electrostatics. PET-MAD's energies favour large dipoles more than r²SCAN's do, so it probably exaggerates differences between layers. The slab's free faces can set its gap. The melt's height is fixed by an assumed volume for each oxide, which the added thickness mostly repeats.", "note": "This is one small glass. Its step scatters from glass to glass by 0.6 to 1.2 V, depending on the layer, so only the mean of many is a prediction. A state's shares are as our DFT code divides it among the atoms, and another division would give other shares.", "caution": "Some of these results are doubtful; see the notes after them.", "zero_of_the_shifts": "The blank only adds HfO₂ to HfO₂, which should shift nothing, yet its vacuum step lies 0.26 ± 0.05 V from that of the stack with no layer, for an unknown cause. So the zero of these shifts is unsure by about that much, and those from the blank were mostly more negative than the measured ones. This layer's mean shift is negative from the blank and positive from the stack with no layer, so the calculation doesn't show which way it moves a threshold.", "threshold_shift_of_all_cells_V": {"mean": -0.246, "standard_error": 0.07, "cells": 124, "mean_from_the_stack_with_no_layer": 0.017}, "r2SCAN": {"vacuum_step_hafnia_less_silica_eV": -1.112, "slab_gap_eV": 2.176, "highest_filled_state_shares": {"O": 0.95, "Si": 0.0, "Hf": 0.04, "V": 0.0, "Dy": 0.0}, "lowest_empty_state_shares": {"O": 0.27, "Si": 0.0, "Hf": 0.03, "V": 0.7, "Dy": 0.0}, "threshold_shift_V": -0.059, "largest_force_left_eV_per_angstrom": 0.692, "dopants": {"Dy": {"effective_coordination_number": 5.92, "oxygen_bond_angstrom": 2.257, "share_of_its_oxygens_on_Si": 0.0, "share_of_its_oxygens_on_Hf": 0.64}, "V": {"effective_coordination_number": 3.88, "oxygen_bond_angstrom": 1.724, "share_of_its_oxygens_on_Si": 0.04, "share_of_its_oxygens_on_Hf": 0.71}}, "Si_O_Si_bridges": 48, "oxygens_on_one_Si": 1, "O_O_bonds": 0}, "structure_from_the_learned_potentials": {"cell_angstrom": [10.5, 10.5, 30.0], "elements": "O O O O O Si Si O O O O O O O Si O O Si O O O Si Si Si Si O O Si O O O Si O Si O O O O O O O Si O O O Si O Si O O Si Si O O Si O Si O O Si Si O O O Si O Si O O Si O Si Hf Hf Hf Hf Hf O O O O Hf O O Hf O Hf Hf Hf O O O O Hf O Hf O O O O O O O O O O O O O O O Hf Hf O Hf O Hf O O O Hf O Hf O O O O Hf O Hf O Hf Hf Hf O O O O O O O O O Hf O O O O O V O V O O O O O Dy O Dy O O O O V V O V O V", "tags": "11101111001111100001111010001011000001101101100001000001001011000110000121212121212221212211122211122221221121121221221211112211111121221221221111111111111111111111111111", "positions_angstrom": [[2.873, 8.391, 12.831], [2.349, 7.404, 10.36], [2.175, 4.63, 10.163], [6.349, 4.383, 5.869], [7.043, 8.941, 9.462], [3.153, 7.234, 11.725], [1.884, 4.446, 11.738], [4.732, 7.121, 11.494], [3.03, 7.819, 6.221], [0.044, 4.913, 8.599], [10.333, 0.32, 10.015], [8.071, 3.475, 12.23], [8.528, 9.951, 11.696], [6.195, 5.068, 11.628], [2.375, 10.033, 12.452], [4.617, 9.996, 6.389], [5.6, 1.878, 5.875], [1.66, 4.864, 8.656], [2.139, 3.711, 7.623], [2.472, 5.876, 12.506], [2.229, 10.426, 14.184], [6.577, 3.506, 11.572], [2.456, 8.83, 9.54], [7.954, 4.515, 6.133], [6.175, 6.546, 11.025], [3.749, 8.804, 8.57], [10.024, 2.492, 7.555], [2.183, 3.877, 6.002], [6.551, 2.923, 10.047], [4.959, 3.397, 7.948], [7.51, 7.183, 17.01], [9.549, 3.183, 11.607], [3.728, 3.622, 5.572], [8.817, 10.15, 6.269], [9.662, 0.844, 5.537], [1.021, 2.878, 5.407], [1.15, 9.013, 8.568], [5.42, 2.68, 12.375], [6.318, 6.471, 9.408], [2.187, 6.271, 8.06], [0.29, 4.211, 11.998], [3.963, 2.158, 11.803], [5.723, 0.973, 8.348], [9.495, 8.356, 9.953], [2.588, 9.875, 10.738], [6.803, 7.678, 8.42], [1.872, 5.429, 5.594], [10.202, 9.527, 9.052], [5.679, 7.827, 7.251], [3.52, 0.766, 12.421], [5.149, 3.364, 6.321], [10.038, 2.383, 5.927], [9.385, 9.998, 7.77], [8.171, 4.303, 7.748], [5.798, 0.552, 6.766], [4.093, 2.141, 10.17], [9.48, 3.697, 8.497], [8.848, 3.365, 5.387], [9.938, 1.729, 12.163], [4.233, 8.568, 7.056], [8.091, 8.709, 10.723], [9.318, 3.18, 10.007], [7.244, 10.468, 6.386], [8.555, 5.945, 5.616], [9.135, 7.288, 6.336], [2.824, 3.258, 12.261], [5.328, 2.344, 9.13], [8.223, 7.359, 7.695], [0.26, 7.228, 6.514], [1.817, 6.752, 6.549], [8.934, 8.699, 5.534], [10.003, 0.218, 11.605], [0.855, 1.33, 24.177], [4.66, 4.753, 20.5], [3.449, 3.08, 23.092], [2.727, 6.457, 14.747], [8.697, 6.58, 23.069], [6.001, 3.123, 20.775], [2.333, 4.829, 22.796], [3.007, 4.862, 19.228], [7.578, 4.831, 22.784], [0.581, 4.533, 16.619], [4.82, 3.084, 24.566], [7.262, 10.074, 24.602], [6.114, 1.328, 24.188], [0.703, 9.987, 12.372], [3.45, 6.582, 23.089], [10.097, 1.254, 20.449], [8.695, 10.08, 23.068], [2.006, 3.078, 24.613], [0.814, 3.058, 20.827], [3.541, 10.147, 20.93], [1.061, 6.295, 20.152], [6.114, 4.83, 24.185], [10.064, 3.08, 24.544], [0.859, 4.827, 24.179], [2.382, 10.456, 17.053], [4.461, 9.632, 15.721], [8.652, 0.86, 18.917], [4.859, 1.336, 22.607], [4.86, 8.33, 22.605], [7.263, 6.58, 24.6], [2.005, 6.58, 24.606], [8.831, 3.1, 20.766], [7.579, 8.329, 22.781], [10.106, 1.333, 22.587], [5.849, 5.042, 18.973], [8.882, 9.962, 20.97], [10.107, 8.334, 22.589], [10.002, 6.274, 16.756], [4.132, 1.846, 15.824], [6.116, 8.327, 24.184], [0.066, 8.093, 20.517], [7.262, 3.081, 24.602], [0.858, 8.331, 24.176], [0.943, 1.301, 18.949], [3.448, 10.083, 23.088], [4.818, 10.083, 24.56], [2.009, 3.01, 17.091], [2.004, 10.08, 24.609], [4.842, 0.478, 17.333], [3.951, 6.659, 20.981], [4.985, 1.432, 20.431], [6.131, 10.231, 20.592], [10.065, 6.581, 24.543], [4.819, 6.582, 24.565], [6.52, 7.872, 19.613], [4.817, 8.451, 20.353], [3.525, 1.484, 18.891], [2.071, 3.0, 19.3], [0.836, 10.014, 20.637], [10.114, 4.805, 20.446], [8.696, 3.081, 23.069], [2.29, 10.235, 19.183], [2.331, 1.332, 22.794], [10.107, 4.828, 22.591], [0.431, 4.2, 18.574], [2.334, 8.334, 22.796], [4.857, 4.835, 22.606], [4.326, 9.568, 18.637], [10.063, 10.086, 24.542], [7.578, 1.329, 22.791], [7.398, 7.496, 11.573], [7.613, 9.536, 19.452], [1.75, 8.246, 19.018], [6.933, 10.114, 17.441], [9.191, 6.591, 21.049], [3.514, 3.025, 20.919], [4.512, 6.489, 15.154], [2.764, 9.664, 15.59], [3.995, 7.113, 18.429], [8.261, 0.79, 17.089], [4.336, 4.27, 16.758], [8.631, 5.362, 18.876], [2.024, 6.057, 17.065], [7.552, 1.707, 15.576], [5.964, 1.729, 18.514], [5.583, 6.136, 17.069], [2.143, 4.483, 15.028], [7.319, 3.41, 19.087], [9.696, 3.9, 15.239], [9.471, 10.486, 16.499], [8.814, 2.751, 17.403], [9.301, 8.214, 18.866], [8.206, 3.295, 15.895], [2.438, 6.539, 18.676], [7.072, 4.438, 16.299], [3.301, 3.303, 15.988], [2.01, 8.102, 15.512], [8.837, 6.76, 17.886]]}, "structure_after_r2SCAN": {"cell_angstrom": [10.5, 10.5, 30.0], "elements": "O O O O O Si Si O O O O O O O Si O O Si O O O Si Si Si Si O O Si O O O Si O Si O O O O O O O Si O O O Si O Si O O Si Si O O Si O Si O O Si Si O O O Si O Si O O Si O Si Hf Hf Hf Hf Hf O O O O Hf O O Hf O Hf Hf Hf O O O O Hf O Hf O O O O O O O O O O O O O O O Hf Hf O Hf O Hf O O O Hf O Hf O O O O Hf O Hf O Hf Hf Hf O O O O O O O O O Hf O O O O O V O V O O O O O Dy O Dy O O O O V V O V O V", "tags": "11101111001111100001111010001011000001101101100001000001001011000110000121212121212221212211122211122221221121121221221211112211111121221221221111111111111111111111111111", "positions_angstrom": [[2.903, 8.461, 12.751], [2.377, 7.404, 10.382], [2.168, 4.629, 10.16], [6.349, 4.383, 5.869], [7.038, 8.948, 9.446], [3.144, 7.211, 11.776], [1.852, 4.428, 11.722], [4.72, 7.052, 11.557], [3.03, 7.819, 6.221], [0.044, 4.913, 8.599], [10.297, 0.338, 9.989], [8.045, 3.385, 12.244], [8.493, 9.964, 11.677], [6.248, 5.051, 11.612], [2.34, 10.014, 12.379], [4.617, 9.996, 6.389], [5.6, 1.878, 5.875], [1.66, 4.864, 8.656], [2.139, 3.711, 7.623], [2.423, 5.831, 12.523], [2.108, 10.364, 14.111], [6.564, 3.477, 11.57], [2.455, 8.815, 9.536], [7.954, 4.515, 6.133], [6.16, 6.533, 11.029], [3.749, 8.804, 8.57], [10.024, 2.492, 7.555], [2.183, 3.877, 6.002], [6.539, 2.898, 10.05], [4.959, 3.397, 7.948], [7.264, 6.579, 16.682], [9.526, 3.154, 11.605], [3.728, 3.622, 5.572], [8.817, 10.15, 6.269], [9.662, 0.844, 5.537], [1.021, 2.878, 5.407], [1.15, 9.013, 8.568], [5.377, 2.682, 12.369], [6.283, 6.486, 9.408], [2.187, 6.271, 8.06], [0.26, 4.196, 11.99], [3.936, 2.139, 11.779], [5.723, 0.973, 8.348], [9.49, 8.361, 9.96], [2.556, 9.928, 10.67], [6.803, 7.678, 8.42], [1.872, 5.429, 5.594], [10.202, 9.527, 9.052], [5.679, 7.827, 7.251], [3.486, 0.753, 12.409], [5.149, 3.364, 6.321], [10.038, 2.383, 5.927], [9.385, 9.998, 7.77], [8.171, 4.303, 7.748], [5.798, 0.552, 6.766], [4.076, 2.132, 10.149], [9.48, 3.697, 8.497], [8.848, 3.365, 5.387], [9.965, 1.71, 12.15], [4.233, 8.568, 7.056], [8.075, 8.712, 10.714], [9.298, 3.182, 10.006], [7.244, 10.468, 6.386], [8.555, 5.945, 5.616], [9.135, 7.288, 6.336], [2.785, 3.226, 12.213], [5.32, 2.338, 9.125], [8.223, 7.359, 7.695], [0.26, 7.228, 6.514], [1.817, 6.752, 6.549], [8.934, 8.699, 5.534], [9.976, 0.205, 11.575], [0.388, 0.67, 23.975], [4.198, 4.09, 20.335], [2.982, 2.42, 22.89], [2.479, 5.918, 14.821], [8.231, 5.92, 22.867], [5.558, 2.469, 20.591], [1.866, 4.169, 22.595], [2.58, 4.22, 19.038], [7.111, 4.171, 22.582], [0.268, 3.943, 16.405], [4.353, 2.424, 24.364], [6.795, 9.414, 24.4], [5.647, 0.668, 23.986], [0.665, 9.917, 12.285], [2.983, 5.922, 22.888], [9.676, 0.594, 20.229], [8.229, 9.42, 22.866], [1.54, 2.418, 24.412], [0.363, 2.411, 20.6], [3.098, 9.468, 20.723], [0.633, 5.67, 19.985], [5.648, 4.17, 23.984], [9.597, 2.42, 24.342], [0.392, 4.168, 23.977], [2.103, 9.863, 16.835], [4.149, 9.117, 15.494], [8.307, 0.119, 18.687], [4.392, 0.676, 22.405], [4.393, 7.67, 22.404], [6.796, 5.92, 24.398], [1.538, 5.92, 24.404], [8.381, 2.47, 20.523], [7.112, 7.669, 22.58], [9.64, 0.673, 22.386], [5.443, 4.435, 18.884], [8.445, 9.282, 20.764], [9.64, 7.674, 22.387], [9.759, 5.712, 16.516], [3.944, 1.366, 15.745], [5.649, 7.668, 23.982], [-0.391, 7.47, 20.336], [6.796, 2.421, 24.4], [0.392, 7.671, 23.975], [0.542, 0.656, 18.732], [2.981, 9.423, 22.887], [4.352, 9.423, 24.359], [1.703, 2.418, 16.906], [1.537, 9.421, 24.408], [4.466, -0.15, 17.153], [3.486, 6.005, 20.788], [4.577, 0.768, 20.257], [5.71, 9.528, 20.411], [9.598, 5.921, 24.342], [4.352, 5.922, 24.364], [6.048, 7.23, 19.212], [4.398, 7.803, 20.144], [3.138, 0.849, 18.712], [1.655, 2.349, 19.098], [0.409, 9.38, 20.431], [9.673, 4.166, 20.222], [8.229, 2.421, 22.867], [1.882, 9.596, 18.975], [1.864, 0.672, 22.592], [9.64, 4.168, 22.389], [0.051, 3.597, 18.345], [1.867, 7.674, 22.594], [4.39, 4.175, 22.404], [3.91, 8.938, 18.448], [9.596, 9.426, 24.341], [7.111, 0.67, 22.589], [7.385, 7.493, 11.552], [7.18, 8.904, 19.212], [1.313, 7.611, 18.82], [6.539, 9.47, 17.191], [8.739, 5.938, 20.831], [3.064, 2.356, 20.729], [4.252, 6.116, 15.226], [2.459, 9.203, 15.307], [3.588, 6.523, 18.346], [7.891, 0.126, 16.855], [3.95, 3.831, 16.612], [8.257, 4.765, 18.582], [1.702, 5.538, 16.89], [7.206, 1.097, 15.37], [5.618, 1.031, 18.39], [5.332, 5.667, 17.093], [1.844, 3.922, 14.858], [6.868, 2.799, 18.88], [9.311, 3.295, 15.159], [9.1, 9.835, 16.244], [8.412, 2.038, 17.284], [8.895, 7.596, 18.656], [7.821, 2.664, 15.808], [2.038, 5.93, 18.558], [6.676, 3.764, 16.319], [3.014, 2.766, 15.841], [1.637, 7.668, 15.076], [8.548, 6.16, 17.61]]}, "notes_on_the_results": {"known_limit": "Where our DFT code holds a lanthanide's 4f shell in the core, it uses pslibrary's PAW files with an added f projector. That projector was set by agreement with VASP, so a repeat in VASP isn't wholly independent. "}, "run_times": ["melt and quench of 2 cells with the learned potential PET-MAD, 64 runs (170 atoms): 2,067 to 5,485 s each on 4 vCPUs (AMD EPYC, Intel Xeon).", "r²SCAN relaxation in our DFT code, 127 runs (170 atoms): 118 to 1,572 s each on 16 vCPUs (AMD EPYC, Intel Xeon).", "HSE06 single point in our DFT code, 4 runs (170 atoms): 917 to 1,765 s each on 16 vCPUs (AMD EPYC, Intel Xeon)."]}